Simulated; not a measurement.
{"formula": "Sc3Os2Al", "space_group": "P4/mmm", "property": "orbital make-up of the electronic states", "method": {"name": "r²SCAN, with Löwdin's projections of the states", "program": "our DFT code", "known_error": "In our tests on 61 crystals, our DFT code and VASP agreed within 0.05 eV on a centre and 1 point on a share nine times in ten, but another choice of orbitals often changes a share by 10 to 60% of itself, and typically moves a centre by 0.1 eV, or by 0.3 for an early metal's d and 0.7 for a metal's p."}, "notes": ["Our DFT code projects the states on free atoms' orbitals, made orthogonal by Löwdin's method, and our own script averages over energy, so counts and shares are approximate.", "A shell's centre is the mean energy of the middle 80% of its filled states, over all its element's atoms, and its marks are the means around their 10% and 90% points. Its count includes its share of the bonds, so a formally empty shell has one too.", "Energies are from the Fermi level, and states are counted down to −12 eV, or −17 for Sc 3d and Al 3p. A shell may have gaps between its marks, so its centre is a mean and needn't be a level. Weight in a distant band can pull a mark far out, and the centre too.", "Densities of states are of both spins, and are converged to about 5%, except beside narrow peaks and in dips. Those at the Fermi level are averaged over about 0.1 eV, so beside a steep edge they take in its tail.", "The rest of the states lies in shells that aren't named, such as most elements' outer s, or in no orbital, as between the atoms. Most metals' empty p shells aren't projected on, so their neighbours' counts and shares take in part of that weight.", "The d shell of Sc is wide enough to take in part of the neighbours' states, so its weight in the filled states and at the Fermi level can be too high.", "These states are calculated without spin–orbit coupling, which would split Os 5d."], "structure": {"cell": {"a": 3.287, "c": 9.69}, "sites": [["Sc", "1a", 0, 0, 0], ["Sc", "2g", 0, 0, 0.3137], ["Os", "2h", 0.5, 0.5, 0.1672], ["Al", "1d", 0.5, 0.5, 0.5]], "relaxed_in": "r²SCAN", "starting_structure": "a calculated one, made by putting other elements into a structure from the Materials Project or the Crystallography Open Database and relaxing it with the learned potential PET-OMat"}, "values": {"filled_shells": {"Sc 3d": {"electrons_per_atom": 1.9, "centre_eV": -1.91, "lower_mark_eV": -3.9, "upper_mark_eV": -0.4}, "Os 5d": {"electrons_per_atom": 7.2, "centre_eV": -1.87, "lower_mark_eV": -3.3, "upper_mark_eV": -0.7}, "Al 3p": {"electrons_per_atom": 2.5, "centre_eV": -2.2, "lower_mark_eV": -5.3, "upper_mark_eV": -0.5}}, "states_at_the_fermi_level_per_eV_per_atom": 0.45, "mean_states_per_eV_per_atom_in_ranges_from_the_fermi_level": {"−1.5 to 0 eV": 1.06, "−0.3 to 0 eV": 0.56, "0 to 0.3 eV": 0.36, "0 to 1.5 eV": 0.24}, "shares_at_the_fermi_level_percent": {"Sc 3d": 49, "Os 5d": 17, "Al 3p": 12, "the rest": 22}, "states_at_the_fermi_level_per_eV_per_atom_of_its_element": {"Sc 3d": 0.44, "Os 5d": 0.23, "Al 3p": 0.32}}, "ground_state": {"method": "r²SCAN", "program": "our DFT code", "energy_above_hull_meV_per_atom": 30, "magnetic_order": "none"}, "notes_on_the_results": {"notes": ["Within 1.5 eV of the Fermi level the density of states, per eV and atom and averaged over about 0.1 eV, is highest (1.71) at the lower end of that range. Within 1.5 eV of the Fermi level it is lowest (0.14) at +1.35 eV."]}, "run_times": {"this_property": ["Our DFT code, r²SCAN single point with density of states (6 atoms, 484 k-points, 2,800-point k-mesh for the density of states): 14 s on 4 vCPUs (AMD EPYC)."]}}